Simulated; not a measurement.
{"formula": "RbBF4", "space_group": "Cmcm", "property": "effective masses", "method": {"name": "r²SCAN without spin–orbit coupling or phonons, as the bare bands' conductivity masses, averaged over each edge's carriers at 300 K", "program": "The DFT code and BoltzTraP2 26.3.1", "known_error": "We have no test on bands as narrow as its holes', whose masses depend strongly on the functional, and whose real carriers often hop as small polarons, while in our tests the electrons' masses of 12 semiconductors were 8% off HSE06's."}, "notes": ["A carrier's mass is the harmonic mean over directions.", "The distance to the next band is the least at one k-point, among the states within 0.1 eV of the edge.", "Values are capped at 50 mₑ. A heavier mass is only rough, and the interpolation's noise can make it far too light.", "Coordinates of k are in the reciprocal axes of the conventional cell.", "The remaining notes are on the crystal's structure and ground state.", "The gap of a halide in r²SCAN is typically 25 to 35% too narrow, by our tests."], "caution": "Some of these results are doubtful; see the notes after them.", "structure": {"cell": {"a": 7.726, "b": 7.054, "c": 7.932}, "sites": [["Rb", "4c", 0, 0.1825, 0.25], ["B", "4c", 0, 0.6808, 0.25], ["F", "8f", 0, 0.2032, 0.6064], ["F", "8g", 0.1476, 0.5651, 0.25]], "relaxed_in": "r²SCAN", "starting_structure": "a guess, made by putting other elements into another crystal's structure, and relaxing or resizing it with learned potentials"}, "values": {"electron_mass_mₑ": 0.64, "electron_masses_by_direction_mₑ": {"along a": 0.63, "along c": 0.63, "along b": 0.65}, "electron_density_of_states_mass_mₑ": 0.63, "effective_density_of_conduction_states_at_300_K_per_cm3": 1.3e+19, "conduction_bottom_at": "Γ", "distance_to_the_next_conduction_band_eV": 2.13, "hole_mass_mₑ": 34, "hole_masses_by_direction_mₑ": {"along a": 25, "along b": 35, "along c": "over 50"}, "hole_density_of_states_mass_mₑ": 40, "effective_density_of_valence_states_at_300_K_per_cm3": 6.2e+21, "valence_top_at": "zone-boundary point k = (1, 0, 0.5)", "distance_to_the_next_valence_band_eV": 0.0}, "ground_state": {"method": "r²SCAN", "program": "dft", "energy_above_hull_meV_per_atom": 27, "magnetic_order": "none"}, "notes_on_the_results": {"notes": ["Holes, whose edge lies at the zone-boundary point k = (1, 0, 0.5): 25.0 mₑ along a, 35.2 along b and 53 along c, with a harmonic mean of 34.4. Their density-of-states mass, with all bands and valleys, is 39.5 mₑ. Two bands meet at the edge, to within 5 meV.", "A check of the slopes at some points suggests that the interpolation makes the holes about 12% too heavy.", "The remaining notes are on the crystal's structure and ground state.", "The crystal lies 27 meV per atom above another structure of this formula, a measured one (COD 9012413) in space group Pnma."]}, "run_times": {"this_property": ["r²SCAN single point with band energies, 2 runs (12 atoms, 48 k-points): 5 s (bands at 1 k-point) and 14 s (bands at 55 k-points) on 4 vCPUs (Intel Xeon).", "r²SCAN single point with band energies, 4 runs (12 atoms, 48 k-points): from 9 s (bands at 88 k-points) to 18 s (bands at 204 k-points) on 16 vCPUs (Intel Xeon), summing to 52 s.", "BoltzTraP2, band interpolation and Boltzmann transport (12 atoms, 7 bands, 307 irreducible k-points): 9 s on 4 vCPUs (Intel Xeon).", "Together these used 16 vCPU-minutes."]}}